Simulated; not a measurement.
{"formula": "LiPb2IrO6", "space_group": "R3", "property": "band gap", "method": {"name": "HSE06, without phonons or spin–orbit coupling", "program": "dft", "known_error": "In our tests HSE06 left no gap in two magnets that are measured to have one of about 1 eV or more."}, "notes": ["The calculation keeps the crystal's symmetry, so it could miss a gap that needs orbitals or charges to order, or atoms to pair.", "Spin–orbit coupling, which is left out, can open a gap in a partly filled 4d or 5d shell.", "An atomic sphere holds only a third to three quarters of a 4d or 5d ion's spin.", "The remaining notes are on the crystal's structure and ground state.", "Without a U, r²SCAN can turn an insulating oxide or halide with moments into a metal.", "r²SCAN can give a metal moments that are too large, or that the real one lacks, and can choose the wrong order."], "values": {"band_gap_eV": 0.0, "sizes_of_the_largest_moments_within_atomic_spheres_μB": {"Ir": 0.5}}, "structure": {"cell": {"a": 5.588, "c": 13.953}, "sites": [["Li", "3a", 0, 0, 0], ["Pb", "3a", 0, 0, 0.231], ["Pb", "3a", 0, 0, 0.7445], ["Ir", "3a", 0, 0, 0.5205], ["O", "9b", 0.0348, 0.6187, 0.2723], ["O", "9b", 0.0797, 0.3448, 0.1137]], "relaxed_in": "r²SCAN", "starting_structure": "a calculated one from the Alexandria database"}, "ground_state": {"method": "r²SCAN", "program": "dft", "energy_above_hull_meV_per_atom": 37, "band_gap_eV": 0.0, "band_gap_with_spin_orbit_eV": 0.0, "magnetic_order": "ferromagnetic"}, "notes_on_the_results": {"notes": ["Neither spin has a gap at the Fermi level in HSE06.", "The remaining notes are on the crystal's structure and ground state.", "Another structure of this formula, one built by analogy with a form of LiSr₂IrO₆, in space group P2_1/c, lies 11 meV per atom below the crystal.", "Spin–orbit coupling takes the ground state's largest spin moment from 0.29 to 0.12 μB."]}, "run_times": {"this_property": ["HSE06 single point with band energies, 2 runs (10 atoms, 5×5×5 k-mesh, bands at 5 k-points, spin-polarised): 47 to 50 s each on 16 vCPUs (AMD EPYC).", "PBEsol+U single point, 4 runs (10 atoms, 3×3×3 k-mesh, spin-polarised): 6 to 14 s each on 4 vCPUs (Intel Xeon), summing to 41 s.", "PBEsol+U search for the lowest filling of the orbitals (10 atoms, 3×3×3 k-mesh, spin-polarised, light settings): 50 s on 4 vCPUs (Intel Xeon).", "Together these used 32 vCPU-minutes."]}}